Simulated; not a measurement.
{"formula": "Fr2KYbCl6", "space_group": "Fm-3m", "property": "relaxed structure and formation energy", "method": {"name": "r²SCAN+rVV10", "program": "dft", "known_error": "On compounds with a large volume per atom in our tests, it missed measured formation enthalpies by 0.06 eV per atom and volumes by 1.7% on average."}, "notes": ["A learned potential took the relaxation's first steps, and DFT finished it. No distortion of lower symmetry was looked for, except any that an order of spins or orbitals brings, so the crystal may be unstable against one.", "The values with spin–orbit coupling rest on a further run, with no atom moved and the spins started along c. All the others leave it out.", "The hull is built from a list of measured and predicted phases of these elements, in the same method. Most of those were relaxed by a learned potential and then loosely by DFT, which in a few left the potential's cell as it was.", "The formation energy is relative to bcc Fr (a calculated form, as the solid has never been made), bcc K, fcc Yb and Cl₂ molecules.", "Our list of phases has no other structure of this formula, so none was compared.", "Nearly all the compounds of Fr from which the hull is built are copies of like elements' compounds, so a missing competing phase is likelier than usual.", "r²SCAN binds trivalent Yb too weakly, by about 0.6 eV for each Yb atom beyond its usual error, and divalent YbCl₂ by 0.4, in our tests against measurement. It also puts Yb's filled 4f levels too high, which narrows the gap of a compound of divalent Yb or closes it.", "Francium has no stable isotope, so this crystal is radioactive.", "Beside the open 4f shell of trivalent Ce, Eu or Yb, the gap in r²SCAN+rVV10 usually opens at the 4f levels, and was 4 to 8 times too narrow in our tests on five oxides.", "With spin–orbit coupling a gap in r²SCAN+rVV10 is usually too narrow, so it needn't be nearer the real one than the gap without.", "r²SCAN+rVV10 can choose the wrong magnetic order, or give one to a crystal that really has none."], "caution": "Some of these results are doubtful; see the notes after them.", "values": {"formation_energy_eV_per_atom": -2.418, "energy_above_hull_meV_per_atom": 0, "band_gap_eV": 0.77, "gap_is_direct": false, "least_direct_gap_eV": 0.86, "density_g_per_cm3": 4.31, "volume_Å3_per_atom": 33.56, "magnetic_order": "ferromagnetic", "kind_of_order_is_decided_in_this_method": false, "net_moment_μB_per_formula_unit": 1.0, "formation_energy_with_spin_orbit_eV_per_atom": -2.428, "band_gap_with_spin_orbit_eV": 0.64, "dimensions_of_bonding": 3, "is_polar": false, "nearest_neighbours_Å": {"Yb–Cl": 2.58, "K–Cl": 2.94, "Fr–Cl": 3.9}, "neighbours": {"Fr": "12 Cl at 3.90 Å [FrCl₁₂ cuboctahedron]", "K": "6 Cl at 2.94 Å [KCl₆ octahedron]", "Yb": "6 Cl at 2.58 Å [YbCl₆ octahedron]", "Cl": "1 Yb at 2.58 Å, 1 K at 2.94 Å and 4 Fr at 3.90 Å"}, "lowest_mixture_of_other_formulas": [{"formula": "Fr3YbCl6", "space_group": "C2/c", "share_of_atoms": 0.667, "formation_energy_eV_per_atom": -2.411, "structure_is_by_analogy": true}, {"formula": "K3YbCl6", "space_group": "P2_1/c", "share_of_atoms": 0.333, "formation_energy_eV_per_atom": -2.394, "structure_is_by_analogy": true}], "energy_above_that_mixture_meV_per_atom": -13}, "structure": {"cell": {"a": 11.031}, "sites": [["Fr", "8c", 0.25, 0.25, 0.25], ["K", "4a", 0, 0, 0], ["Yb", "4b", 0.5, 0.5, 0.5], ["Cl", "24e", 0.2663, 0, 0]], "relaxed_in": "r²SCAN+rVV10", "before_relaxation": {"source": "a guess, made by putting other elements into another crystal's structure, with its cell estimated from like compounds, by learned potentials and a fit to DFT's volumes", "space_group": "Fm-3m", "cell": {"a": 11.23}, "sites": [["Fr", "8c", 0.25, 0.25, 0.25], ["K", "4a", 0, 0, 0], ["Yb", "4b", 0.5, 0.5, 0.5], ["Cl", "24e", 0.2667, 0, 0]]}}, "notes_on_the_results": {"notes": ["Another state ties with parallel spins, which are shown by convention.", "The relaxed crystal is itself among the listed phases, one built by analogy with a form of Cs₂KLuCl₆.", "The magnetic order is undecided, since the lowest states are too close to rank with confidence. The spins lie 7.8 Å or more apart and hardly couple, so they would be paramagnetic at all but the lowest temperatures.", "A distortion to a lower symmetry strains the crystal by up to 0.4% and shifts atoms by up to 0.01 Å, which is averaged out in the structure that is given.", "The band gap is indirect, from Γ to L. Both edges of the gap belong to the minority spin. The least direct gap within one spin lies at Γ."]}, "run_times": {"relaxation_and_ground_state": ["The learned potential PET-MAD, first guess at the structure, which DFT may not use (10 atoms): 10 s on 4 vCPUs (AMD EPYC).", "r²SCAN+rVV10 single point, 11 runs (10 atoms): from 23 s (4×4×4 k-mesh, spin-polarised, light settings) to 2.1 min (3×3×3 k-mesh, spin-polarised) on 4 vCPUs, summing to 11 min.", "r²SCAN+rVV10 single point, 8 runs (spin-polarised): from 18 s (10 atoms, 5×5×5 k-mesh) to 8.2 min (20 atoms, 196 k-points) on 16 vCPUs, summing to 12 min.", "r²SCAN+rVV10 relaxation, 5 runs (spin-polarised): from 84 s (10 atoms, 4×4×4 k-mesh, 6 steps) to 5.0 min (20 atoms, 196 k-points, 4 steps) on 16 vCPUs, summing to 16 min.", "r²SCAN+rVV10 single point with band energies, 2 runs (10 atoms, 5×5×5 k-mesh, spin-polarised): 21 s (bands at 13 k-points) and 35 s (bands at 61 k-points) on 16 vCPUs.", "r²SCAN+rVV10 single point with band energies (10 atoms, 50 k-points, bands at 11 k-points, spin-polarised): 2.5 min on 4 vCPUs (Intel Xeon).", "r²SCAN+rVV10+SOC single point with band energies, 2 runs (10 atoms, 50 k-points): 4.4 min (bands at 11 k-points) and 5.0 min (with a search for the band edges over many further k-points) on 16 vCPUs (AMD EPYC).", "Together these used 11 vCPU-hours."]}}